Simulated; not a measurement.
{"formula": "Hg2In2ZrCl6", "space_group": "C2/m", "property": "orbital make-up of the electronic states", "method": {"name": "r²SCAN+rVV10, with Löwdin's projections of the states", "program": "our DFT code", "known_error": "In our tests on 61 crystals, our DFT code and VASP agreed within 0.05 eV on a centre and 1 point on a share nine times in ten, but another choice of orbitals often changes a share by 10 to 60% of itself, and typically moves a centre by 0.1 eV, or by 0.3 for an early metal's d and 0.7 for a metal's p."}, "notes": ["Our DFT code projects the states on free atoms' orbitals, made orthogonal by Löwdin's method, and our own script averages over energy, so counts and shares are approximate.", "A shell's centre is the mean energy of the middle 80% of its filled states, over all its element's atoms, and its marks are the means around their 10% and 90% points. Its count includes its share of the bonds, so a formally empty shell has one too.", "Energies are from the valence-band top, and states are counted down to −17 eV. A shell may have gaps between its marks, so its centre is a mean and needn't be a level. Weight in a distant band can pull a mark far out, and the centre too.", "The shares of the highest filled and the lowest empty state are means over any states that are degenerate with them. Those within 0.3 eV can differ, since a flatter band nearby can outweigh that state.", "These states are calculated without spin–orbit coupling, which would split Hg 5d and In 5p.", "The remaining notes are on the crystal's structure and ground state.", "The gap of a halide in r²SCAN+rVV10 is typically 25 to 35% too narrow, by our tests."], "caution": "Some of these results are doubtful; see the notes after them.", "structure": {"cell": {"a": 6.536, "b": 15.617, "c": 6.69, "beta": 110.62}, "sites": [["Hg", "4g", 0, 0.3068, 0], ["In", "4h", 0, 0.3326, 0.5], ["Zr", "2c", 0, 0, 0.5], ["Cl", "4i", 0.4008, 0, 0.7033], ["Cl", "8j", 0.0487, 0.1126, 0.2639]], "relaxed_in": "r²SCAN+rVV10", "starting_structure": "a calculated one from the Alexandria database"}, "values": {"filled_shells": {"Hg 5d": {"electrons_per_atom": 10.0, "centre_eV": -5.51, "lower_mark_eV": -5.7, "upper_mark_eV": -5.1}, "In 5s": {"electrons_per_atom": 1.9, "centre_eV": -3.16, "lower_mark_eV": -6.0, "upper_mark_eV": -0.8}, "In 5p": {"electrons_per_atom": 1.0, "centre_eV": null, "lower_mark_eV": null, "upper_mark_eV": -1.3}, "Zr 4d": {"electrons_per_atom": 2.4, "centre_eV": null, "lower_mark_eV": null, "upper_mark_eV": -2.6}, "Cl 3p": {"electrons_per_atom": 5.4, "centre_eV": -3.69, "lower_mark_eV": -5.2, "upper_mark_eV": -2.3}}, "shares_within_0.3_eV_of_the_valence_band_top_percent": {"In 5s": 32, "Cl 3p": 12, "In 5p": 4, "Zr 4d": 3, "the rest": 49}, "shares_within_0.3_eV_of_the_conduction_band_bottom_percent": {"In 5p": 77, "Zr 4d": 7, "Cl 3p": 4, "In 5s": 1, "the rest": 11}, "shares_of_the_highest_filled_state_percent": {"In 5s": 36, "Cl 3p": 15, "In 5p": 1, "the rest": 48}, "shares_of_the_lowest_empty_state_percent": {"In 5p": 87, "Cl 3p": 3, "the rest": 9}}, "ground_state": {"method": "r²SCAN+rVV10", "program": "our DFT code", "energy_above_hull_meV_per_atom": 69, "magnetic_order": "none"}, "notes_on_the_results": {"notes": ["Part of In 5p lies far down, among the s bands, which pull its lower mark down to −15.1 eV, and can pull its centre too, which comes out at −4.70 eV, so neither is given as a value.", "Part of Zr 4d lies far down, among the s bands, which pull its lower mark down to −13.9 eV, and can pull its centre too, which comes out at −5.26 eV, so neither is given as a value.", "The rest of the states lies in shells that aren't named, such as most elements' outer s, or in no orbital, as between the atoms. At the valence-band top it is so large that the named shells are a poor description. Most metals' empty p shells aren't projected on, so their neighbours' counts and shares take in part of that weight."]}, "run_times": {"this_property": ["Our DFT code, r²SCAN+rVV10 single point with density of states (11 atoms, 100 k-points, 900-point k-mesh for the density of states): 81 s on 16 vCPUs (Intel Xeon)."]}}